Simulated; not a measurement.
{"formula": "AgAu2PS4", "space_group": "I222", "property": "relaxed structure and formation energy", "method": {"name": "r²SCAN+rVV10", "program": "our DFT code", "known_error": "On layered crystals in our tests, it missed measured formation enthalpies by 0.08 eV per atom and volumes by 1.9% on average. Its competing phases and elements may have used any of our builds. Put on one zero, their energies agreed within 0.13 meV per atom in nine of ten, but about one magnetic run in fifty ended in another state."}, "notes": ["A learned potential took the relaxation's first steps, and DFT finished it. No distortion of lower symmetry was looked for, except any that an order of spins or orbitals brings, so the crystal may be unstable against one.", "The values with spin–orbit coupling rest on a further run, with no atom moved. All the others leave it out. In our tests on six compounds, our DFT code and VASP differed by 0.01 eV per atom on average in the coupling's effect on the formation energy.", "The hull is built from a list of measured and predicted phases of these elements, in the same method. Most of those were relaxed by a learned potential and then loosely by DFT, which in a few left the potential's cell as it was.", "In our tests the cohesive energies of 22 transition metals missed by 0.4 eV per atom on average, and a compound carries its elements' errors in proportion.", "The formation energy is relative to fcc Ag, fcc Au, black P (measured enthalpies usually start from red P or else from white P, which lies higher) and orthorhombic S₈.", "Our list of phases has no other structure of this formula, so none was compared.", "r²SCAN+rVV10 puts Cu's and Ag's filled d levels too high, so such a compound's gap is typically 0.6 to 1.1 eV too narrow, and can close.", "With spin–orbit coupling a gap in r²SCAN+rVV10 is usually too narrow, so it needn't be nearer the real one than the gap without."], "values": {"formation_energy_eV_per_atom": -0.137, "energy_above_hull_meV_per_atom": 40, "cohesive_energy_eV_per_atom": 3.47, "band_gap_eV": 1.44, "gap_is_direct": false, "least_direct_gap_eV": 1.56, "density_g_per_cm3": 6.4, "volume_Å3_per_atom": 21.45, "magnetic_order": "none", "formation_energy_with_spin_orbit_eV_per_atom": -0.125, "band_gap_with_spin_orbit_eV": 1.3, "least_direct_gap_with_spin_orbit_eV": 1.42, "dimensions_of_bonding": 2, "is_polar": false, "nearest_neighbours_Å": {"P–S": 2.08, "Au–S": 2.33, "Ag–S": 2.61}, "neighbours": {"Ag": "4 S at 2.61 Å [AgS₄, with angles of 81, 121 and 130°]", "Au": "2 S at 2.33 Å (162° apart) [2 more S at 3.41 Å]", "P": "4 S at 2.08 Å", "S": "1 P at 2.08 Å, 1 Au at 2.33 Å (P–S–Au 100°) and 1 Ag at 2.61 Å"}, "shortest_distances_of_other_pairs_Å": {"Au–Au": 3.1, "Ag–Au": 3.42}, "lowest_mixture_of_other_formulas": [{"formula": "Ag2PS3", "space_group": "P2_12_12_1", "share_of_atoms": 0.375, "formation_energy_eV_per_atom": -0.262, "structure_is_from": "the Materials Project"}, {"formula": "AuPS4", "space_group": "P-1", "share_of_atoms": 0.375, "formation_energy_eV_per_atom": -0.18, "structure_is_from": "the Materials Project"}, {"formula": "AuS", "space_group": "C2/m", "share_of_atoms": 0.125, "formation_energy_eV_per_atom": -0.089, "structure_is_from": "our own calculations"}, {"formula": "Au", "share_of_atoms": 0.125}], "energy_above_that_mixture_meV_per_atom": 40}, "structure": {"cell": {"a": 6.026, "b": 6.352, "c": 8.967}, "sites": [["Ag", "2a", 0, 0, 0], ["Au", "4h", 0.5, 0.2561, 0], ["P", "2d", 0, 0.5, 0], ["S", "8k", 0.1847, 0.3118, 0.8558]], "relaxed_in": "r²SCAN+rVV10", "before_relaxation": {"source": "a calculated one from the Alexandria database", "space_group": "I222", "cell": {"a": 6.091, "b": 6.514, "c": 9.906}, "sites": [["Ag", "2a", 0, 0, 0], ["Au", "4h", 0.5, 0.264, 0], ["P", "2d", 0, 0.5, 0], ["S", "8k", 0.1825, 0.3114, 0.8702]]}}, "notes_on_the_results": {"notes": ["Through its 4 S, Ag shares edges with 2 P. Through its 4 S, P shares edges with 2 Ag. That count leaves out Au.", "The strongest bonds, judged by their lengths, form layers, and the shortest contact between those is Au–S at 3.41 Å.", "No moments survive from a start with parallel spins.", "The band gap is indirect, from the zone-boundary point k = (0, 0, 1) to a point near k = (0.22, 0, 1). At their nearest, the two edges' k-points lie 0.23 Å⁻¹ apart. The least direct gap lies at a point near k = (0.13, 0, 1). Here k is in the reciprocal axes of the conventional cell."]}, "run_times": {"relaxation_and_ground_state": ["The learned potential PET-MAD, first guess at the structure, which DFT may not use (8 atoms): 10 s on 4 vCPUs (Intel Xeon).", "Our DFT code, r²SCAN+rVV10 single point, 2 runs (8 atoms): 10 s (45 k-points) and 12 s (48 k-points, spin-polarised) on 4 vCPUs (AMD EPYC).", "Our DFT code, r²SCAN+rVV10 relaxation, 2 runs (8 atoms): 16 s (4×4×4 k-mesh, 4 steps) and 20 s (48 k-points, 8 steps) on 4 vCPUs (AMD EPYC).", "Our DFT code, r²SCAN+rVV10 relaxation (8 atoms, 6×6×6 k-mesh, 4 steps): 12 s on 16 vCPUs (AMD EPYC).", "Our DFT code, r²SCAN+rVV10 single point with band energies, 4 runs (8 atoms, 4×4×4 k-mesh): from 9 s (bands at 10 k-points) to 20 s (bands at 76 k-points) on 4 vCPUs (AMD EPYC), summing to 50 s.", "Our DFT code, r²SCAN+rVV10+SOC single point with band energies, 2 runs (8 atoms, 45 k-points): 9 s (bands at 9 k-points) and 19 s (with a search for the band edges over many further k-points) on 16 vCPUs (AMD EPYC).", "Together these used 19 vCPU-minutes."]}}